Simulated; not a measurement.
{"formula": "BaMgRhIn3", "space_group": "Pmma", "property": "vacancy", "of": {"defect": "In vacancy", "site": ["In", "2f", 0.25, 0.5, 0.0538], "charge": 0}, "method": {"name": "r²SCAN supercell, relaxed in a fixed cell", "program": "dft", "known_error": "In 25 pure metals the vacancy's energy was 0.3 eV from the measured one on average and up to 1.1 eV off; no alloy or metallic compound was checked, and of magnetic compounds only two oxides, whose O vacancies were 0.3 and 0.9 eV too high."}, "notes": ["It is in a supercell of 48 atoms that repeats every 11.8 Å.", "In the compound the chemical potential of In is at most its element's, and wherever it is lower, the vacancy costs less by as much.", "An element's sites are numbered in the order in which the structure lists them."], "structure": {"cell": {"a": 8.594, "b": 4.379, "c": 8.027}, "sites": [["Ba", "2e", 0.25, 0, 0.4048], ["Mg", "2a", 0, 0, 0], ["Rh", "2e", 0.25, 0, 0.8183], ["In", "2f", 0.25, 0.5, 0.0538], ["In", "4j", 0.0656, 0.5, 0.7224]], "relaxed_in": "r²SCAN", "starting_structure": "a calculated one, made by putting other elements into a structure from the Materials Project or the Crystallography Open Database and relaxing it with the learned potential PET-OMat"}, "values": {"formation_energy_with_its_atom_put_in_its_element_eV": 1.45, "the_same_with_no_atom_moved_eV": 1.72, "element_as": "tetragonal In (space group I4/mmm)", "change_of_net_moment_muB": 0.0}, "ground_state": {"method": "r²SCAN", "program": "dft", "energy_above_hull_meV_per_atom": 42, "magnetic_order": "none"}, "notes_on_the_results": {"notes": ["Of the sites that DFT relaxed, the cheapest is In1.", "Relaxing moves the nearest atoms: 2 Rh by 0.17 Å outwards; 4 In by between 0.23 Å inwards and 0.11 Å outwards; 4 Mg by 0.05 Å inwards.", "A learned potential (PET-OMat) gave DFT its first guesses, and found no other low minimum by pushing the atoms around this vacancy. Also relaxed: In2, 0.15 eV higher (its largest move is In's 0.24 Å)."]}, "run_times": {"this_property": ["The learned potential PET-OMat, relaxations of a supercell with a vacancy (47 atoms, 2 defect positions): 36 s on 16 vCPUs (AMD EPYC).", "r²SCAN relaxation in a fixed cell, 3 runs (16 k-points): from 45 s (47 atoms, 5 steps) to 1.7 min (47 atoms, 4 steps) on 16 vCPUs (Intel Xeon), summing to 3.3 min.", "r²SCAN single point, 9 runs: from 12 s (12 atoms, 500 k-points) to 4.0 min (47 atoms, 5×5×5 k-mesh) on 16 vCPUs (Intel Xeon), summing to 14 min.", "r²SCAN single point (12 atoms, 64 k-points): 12 s on 4 vCPUs (Intel Xeon).", "Together these used 4.7 vCPU-hours.", "Its runs, timed or not, include those on the perfect crystal, but not any shared ones behind its element's energy."]}}